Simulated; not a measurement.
{"formula": "LaCeBr6", "space_group": "P-6", "property": "orbital make-up of the electronic states", "method": {"name": "r²SCAN+U (U = 1 eV on Ce), with Löwdin's projections of the states", "program": "dft", "known_error": "We haven't tested it with a U on an f shell, and without a U another choice of orbitals often changes a share by 10 to 60% of itself, and typically moves a centre by 0.1 eV, or by 0.3 for an early metal's d and 0.7 for a metal's p."}, "notes": ["The DFT code projects the states on free atoms' orbitals, made orthogonal by Löwdin's method, and our own script averages over energy, so counts and shares are approximate.", "A shell's centre is the mean energy of the middle 80% of its filled states, over all its element's atoms, and its marks are the means around their 10% and 90% points. Its count includes its share of the bonds, so a formally empty shell has one too.", "The U lowers the filled states of the shell that it acts on and raises the empty ones, so these figures depend on its size.", "The shares of the highest filled and the lowest empty state are means over any states that are degenerate with them. Those within 0.3 eV can differ, since a flatter band nearby can outweigh that state.", "Most metals' empty p shells aren't projected on, so their neighbours' counts and shares take in part of that weight.", "The d shells of La and Ce are wide enough to take in part of the neighbours' states, so their weight in the filled states can be too high.", "The f shell of La is empty in the free atom, so its count is mixed in from other states, and its weight in the filled states depends much on the projection.", "These states are calculated without spin–orbit coupling, which would split Br 4p and Ce 4f.", "The remaining notes are on the crystal's structure and ground state.", "In our tests on UO₂, CeO₂ and CeF₃, the gap in r²SCAN+U was about 1 to 3 eV too narrow (against the measured gaps in Chen and Kaltsoyannis, J. Phys. Chem. C 126, 11426, 2022; Lukens et al., Chemical Science, 2023; and Itoh et al., Journal of Luminescence, 2009).", "r²SCAN+U can choose the wrong magnetic order, or give one to a crystal that really has none."], "caution": "The crystal's structure or ground state is in some doubt; see the notes after the results.", "values": {"filled_shells": {"La 5d": {"electrons_per_atom": 1.6, "centre_eV": null, "lower_mark_eV": null, "upper_mark_eV": -1.3}, "La 4f": {"electrons_per_atom": 0.2, "centre_eV": -1.73, "lower_mark_eV": -2.9, "upper_mark_eV": -0.9}, "Ce 5d": {"electrons_per_atom": 1.6, "centre_eV": null, "lower_mark_eV": null, "upper_mark_eV": -1.4}, "Ce 4f": {"electrons_per_atom": 1.2, "centre_eV": -0.15, "lower_mark_eV": -1.5, "upper_mark_eV": 0.0}, "Br 4p": {"electrons_per_atom": 5.4, "centre_eV": -2.1, "lower_mark_eV": -3.5, "upper_mark_eV": -0.9}}, "shares_within_0.3_eV_of_the_valence_band_top_percent": {"Ce 4f": 97, "Br 4p": 3}, "shares_within_0.3_eV_of_the_conduction_band_bottom_percent": {"Ce 4f": 98, "Br 4p": 1, "Ce 5d": 1}, "shares_of_the_highest_filled_state_percent": {"Ce 4f": 96, "Br 4p": 4}, "shares_of_the_lowest_empty_state_percent": {"Ce 4f": 99}, "other_spins_edge_below_the_valence_band_top_eV": 0.56, "other_spins_edge_above_the_conduction_band_bottom_eV": 0.89, "top_and_bottom_have_opposite_spins": false}, "structure": {"cell": {"a": 8.078, "c": 4.472}, "sites": [["La", "1a", 0, 0, 0], ["Ce", "1d", "1/3", "2/3", 0.5], ["Br", "3j", 0.0565, 0.4224, 0], ["Br", "3k", 0.2797, 0.2469, 0.5]], "relaxed_in": "r²SCAN+U (U = 1 eV on Ce)", "starting_structure": "a calculated one from the Open Quantum Materials Database"}, "ground_state": {"method": "r²SCAN+U", "program": "dft", "energy_above_hull_meV_per_atom": 0, "magnetic_order": "ferromagnetic", "kind_of_order_is_decided_in_this_method": false}, "notes_on_the_results": {"notes": ["Part of La 5d lies far down, among the s bands, which pull its lower mark down to −13.4 eV, and can pull its centre too, which comes out at −3.61 eV, so neither is given as a value.", "Part of Ce 5d lies far down, among the s bands, which pull its lower mark down to −13.2 eV, and can pull its centre too, which comes out at −3.58 eV, so neither is given as a value.", "Energies are from the valence-band top, and states are counted down to −12 eV, or −17 for La 5d, Ce 5d and Br 4p. A shell may have gaps between its marks, so its centre is a mean and needn't be a level. Weight in a distant band can pull a mark far out, and the centre too.", "The remaining notes are on the crystal's structure and ground state.", "The magnetic order is undecided, since the lowest states are too close to rank with confidence.", "The gap depends on the order: in r²SCAN+U and on the same k-points, another state, with opposed spins and no net moment, has a gap that is 0.07 eV wider.", "The electrons with a U may settle in several states, and this is the lowest that a search found in this cell."]}, "run_times": {"this_property": ["r²SCAN+U single point with density of states (8 atoms, 96 k-points, 832-point k-mesh for the density of states, spin-polarised): 88 s on 16 vCPUs (Intel Xeon)."]}}